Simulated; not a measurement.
{"formula": "Sb2Se3", "space_group": "Pnma", "property": "point defect", "of": {"defect": "Sn on Sb's site", "site": ["Sb", "4c", 0.0339, 0.25, 0.2383]}, "method": {"name": "HSE06 supercell at one k-point, with the atoms held where r²SCAN+rVV10 left them after a search in PBEsol, and corrected for its size", "program": "VASP 6.6.1, with our DFT code for the band gap and the permittivities, our DFT code for the step to the valence-band top, and pydefect 0.10.1 for the correction", "known_error": "Twenty donors' levels were 0.13 eV from measured ones on average, but the eight deeper than 0.1 eV were 0.3 off and the worst 1.2; it binds localised holes less deeply than our study in r²SCAN, by up to 2 eV in the widest gaps. Any check of this hybrid's levels against measurement, here or in the notes, used r²SCAN's step from the supercell's highest filled level to the valence-band top. None was repeated with the hybrid's own step, which is used here. That step is calculated in our DFT code, and is taken to be the same in VASP."}, "notes": ["Charges from +1 to −1 were calculated, in a supercell of 60 atoms whose images lie 11.5 Å apart. There, at one mean-value k-point, away from Γ, VASP relaxed eleven defect structures with PBEsol, and then, with r²SCAN+rVV10, the best at each charge that the defect held. A relaxation stops, often at its first step in the second functional, once it is predicted to gain under 4 meV more in the first or 8 meV in the second, and that gain is counted. One that runs out of steps may have up to 50 meV left. The size correction (after Kumagai and Oba) uses a static permittivity of 11.5 to 16.3 by axis. Of two sites it is on the one that is lowest at a charge of −1, by 0.09 eV in PBEsol. Its other charges were started only there, and on another site its levels may differ.", "Only the nearest neighbours are listed, so longer bonds may be left out.", "The remaining notes are on the crystal's structure and ground state.", "A crystal with this formula and space group has been made, but this one began from another, predicted structure, and needn't have the same arrangement of atoms.", "Without spin–orbit coupling, a narrow gap in r²SCAN+rVV10 of a compound of Sb, Te, Hg or Tl can be too wide as well as too narrow."], "caution": "Some of these results are doubtful; see the notes after them.", "structure": {"cell": {"a": 12.557, "b": 3.818, "c": 12.446}, "sites": [["Sb", "4c", 0.0339, 0.25, 0.2383], ["Sb", "4c", 0.2453, 0.25, 0.442], ["Se", "4c", 0.1109, 0.25, 0.961], ["Se", "4c", 0.2403, 0.25, 0.2336], ["Se", "4c", 0.485, 0.25, 0.8837]], "relaxed_in": "r²SCAN+rVV10", "starting_structure": "a calculated one from the Alexandria database"}, "values": {"host_band_gap_eV": 0.89, "stable_charges": [0, -1], "further_charges_may_be_stable": true, "transition_levels": [{"charges": "0/-1", "above_valence_band_eV": null, "below_conduction_band_eV": null}]}, "ground_state": {"method": "r²SCAN+rVV10", "program": "our DFT code", "energy_above_hull_meV_per_atom": 67, "magnetic_order": "none"}, "notes_on_the_results": {"notes": ["The perfect crystal gains by a distortion that a defect or a carrier set off in another calculation, so it is probably unstable at 0 K, and these numbers are for the undistorted form.", "VASP then ran HSE06 on four of the defect's structures and on the perfect cell, with the atoms held. Those are the states that were stable in r²SCAN or might become so, and the hybrid hasn't tested any other charge. The valence-band top is the perfect cell's highest level, moved by HSE06's own step from its k-point to the true top, and the gap of 0.9 eV is HSE06's by our DFT code. These values leave out spin–orbit coupling, which narrows the ground state's gap by 0.07 eV. The step from the perfect cell's highest filled level to the valence-band top is 0.24 eV, by two HSE06 runs in our DFT code on r²SCAN+rVV10's structures: the perfect supercell at its one k-point, and the crystal's own cell on a k-mesh. Having only one k-point shifts that level, usually downwards through the exact exchange, and counting the step from it cancels that error.", "As the Fermi level rises through the gap, the defect's charge goes from 0 to −1. (0/−1) isn't settled: at a charge of 0, the study in r²SCAN, with self-interaction taken out, traps its hole, and the hybrid binds it less than that study does, and by under 0.6 eV if at all, on a structure from that study. Whatever that state's energy, the charges +1 and −1 cross 0.09 eV above the valence-band top and 0.79 eV below the conduction-band bottom, so the acceptor level is at least that deep. It isn't known whether the defect can turn positive.", "Counting from the valence-band top, the study from r²SCAN+rVV10's energies, in the same gap, has (0/−1) at 0.33 eV. That study's energy at a charge of 0 isn't plain r²SCAN's, whose self-interaction tends to spread a carrier. The trapped hole's energy is taken from its orbital, as calculated in the same structure without that carrier.", "At a charge of −1, it has 3 Se at 2.73 to 2.77 Å, where Sb had 3 Se at 2.59 to 2.64 Å.", "With self-interaction taken out, the study in r²SCAN traps a hole 0.33 eV from the valence-band top, at a charge of 0. Methods can differ by half an eV or more on such a carrier, even on one structure.", "These further numbers aren't settled. A state at a charge of 0 isn't counted, since a carrier is bound less than in r²SCAN with its self-interaction taken out. If it is counted, then by HSE06's own states, at +1, 0 and −1, (0/−1) lies 0.26 eV above the valence-band top.", "No starting structure put a second hole into the first one's distortion, so a state with two may lie lower than any here, which would deepen its level or add one.", "The remaining notes are on the crystal's structure and ground state.", "The crystal lies 67 meV per atom above another structure of this formula, a measured one (COD 1537807) in space group Pnma too but with its atoms arranged differently."]}, "run_times": {"this_property": ["Our DFT code, r²SCAN single point (20 atoms, 20 k-points): 20 s on 4 vCPUs (AMD EPYC).", "Our DFT code, r²SCAN single point (20 atoms, 90 k-points): 13 s on 16 vCPUs (AMD EPYC).", "Our DFT code, r²SCAN single point with band energies (20 atoms, 40 k-points, bands at 74 k-points): 32 s on 16 vCPUs (AMD EPYC).", "Our DFT code, r²SCAN single point with band energies, 2 runs (20 atoms, bands at 4 k-points): 17 s (32 k-points) and 30 s (40 k-points) on 4 vCPUs (AMD EPYC).", "Our DFT code, HSE06 single point with band energies (20 atoms, 32 k-points, bands at 1 k-point): 3.0 min on 32 vCPUs (AMD EPYC).", "Our DFT code, r²SCAN DFPT Γ-point phonons, permittivity and Born charges with their ground state (20 atoms, 90 k-points, further k-points of its own for the field's response): 4.6 min on 16 vCPUs (Intel Xeon).", "pydefect, finite-size charge corrections, 16 runs: 2 to 4 s each on 4 vCPUs, summing to 40 s.", "Our DFT code, HSE06 single point of the perfect supercell for the step to the valence-band top (60 atoms, 1 k-point): 74 s on 16 vCPUs (Intel Xeon).", "Our DFT code, HSE06 single point with band edges for the step to the valence-band top (20 atoms, 28 k-points): 2.1 min on 16 vCPUs (Intel Xeon).", "Its runs, timed or not, include those on the perfect crystal, and the semilocal search for the defect's structures."]}}